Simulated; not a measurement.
{"formula": "NaBF4", "space_group": "Cmcm", "property": "a structure, formation energy and energy above competing phases from up to four learned potentials", "method": {"name": "a look by learned potentials, starting from the crystal as relaxed in r²SCAN", "program": "UPET 0.3.1; MACE 0.3.16; ASE 3.30", "run_in": "the learned potential PET-MAD", "as_run": ["Learned potentials relaxed the crystal again, with its symmetry kept, so the structure and all values here come from their relaxations and not from DFT's. They give no moments and no gap. This is PET-MAD's structure."], "in_general": "Up to four learned potentials, and not DFT, relax the crystal, its elements and its likeliest competing phases: PET-MAD 1.6 and PET-OMATPES, which learned r²SCAN, and PET-OMat and MACE-MPA-0, which learned PBE. The first that suits it gives the values. None has dispersion or tells magnetic orders apart. For nine in ten dense, nonmagnetic crystals, volume was within 1% of r²SCAN's, and energy above competing phases within 25 meV per atom. ASE relaxes each structure, and our own scripts compare their energies. A gas is taken as a solid, with a fixed correction to r²SCAN's gas in the potentials that learned that functional."}, "notes": ["potential | learned from | space group | volume (Å³ per atom) | formation energy (eV per atom) | height above the lowest mixture (meV per atom) | height above the formula's lowest other listed structure (meV per atom)", "Fixed settings of the potentials' relaxations of a crystal and its competing phases, unless a run says otherwise: BFGS moves the atoms and the cell together, in steps of up to 0.15 Å, until the forces are under 0.003 eV/Å or ten energies in a row lie within 0.04 meV per atom. It stops after 300 steps, or fewer in a cell of over 20 atoms, and has then settled only if its energy moved by under 2 meV per atom in the last fifth of those steps."], "values": {"volume_in_a_learned_potential_at_its_own_relaxed_structure_in_Å³_per_atom": 11.57, "formation_energy_in_a_learned_potential_at_its_own_relaxed_structures_in_eV_per_atom": -3.191, "energy_above_competing_phases_in_a_learned_potential_at_its_own_relaxed_structures_in_meV_per_atom": -202}, "structure": {"cell": {"a": 6.772, "b": 6.082, "c": 6.77}, "sites": [["Na", "4c", 0, 0.1481, 0.25], ["B", "4c", 0, 0.6515, 0.25], ["F", "8f", 0, 0.213, 0.5824], ["F", "8g", 0.1679, 0.5174, 0.25]], "relaxed_in": "r²SCAN", "starting_structure": "a measured one from the Crystallography Open Database"}, "notes_on_the_results": {"notes": ["Learned potentials relaxed the crystal again, with its symmetry kept, so the structure and all values here come from their relaxations and not from DFT's. They give no moments and no gap. This is PET-MAD's structure.", "Relaxed NaBF₄: space group Cmcm, 12 atoms in the primitive cell, 11.57 Å³ per atom, 2.63 g/cm³", "{\"group\": \"Cmcm\", \"cell\": {\"a\": 6.761, \"b\": 6.065, \"c\": 6.773}, \"sites\": [[\"Na\", \"4c\", 0, 0.1453, 0.25], [\"B\", \"4c\", 0, 0.6488, 0.25], [\"F\", \"8f\", 0, 0.2155, 0.5823], [\"F\", \"8g\", 0.1683, 0.5146, 0.25]]}", "Neighbours: Na has 8 F at 2.29 to 2.51 Å. B has 4 F at 1.40 Å. F1 has 1 B at 1.40 Å and 2 Na at 2.29 and 2.47 Å. F2 has 1 B at 1.40 Å and 2 Na at 2.38 and 2.51 Å. The shortest Na–Na distance is 3.82 Å.", "PET-MAD | r²SCAN | Cmcm | 11.57 | −3.191 | −202 | −7", "PET-OMATPES | r²SCAN | Cmcm | 11.35 | −3.166 | −201 | −13", "PET-OMat | PBE | Cmcm | 12.62 | −2.933 | −186 | −14", "MACE-MPA-0 | PBE | Cmcm | 12.76 | −2.931 | −178 | −13", "Each potential's energies are on its own scale. It relaxed the elements too, and the listed phases that were likeliest to compete: 3 compounds of other formulas and 2 other structures of this formula. In PET-MAD the energy above these competing phases is −202 meV per atom, which is the height above the mixture.", "In PET-MAD, PET-OMATPES and MACE-MPA-0, the lowest mixture is 67% BF₃ (from the Materials Project, space group P-1) and 33% NaF (from the Materials Project, space group Fm-3m), by atoms. In PET-OMat, it is 67% BF₃ (from the Materials Project, space group P2_1/c) and 33% NaF (from the Materials Project, space group Fm-3m), by atoms. In PET-MAD and PET-OMATPES, the formula's lowest other listed structure is NaBF₄ (structure by analogy, space group Pnma). In PET-OMat, it is NaBF₄ (structure by analogy, space group Imma, relaxed from Pnma). In MACE-MPA-0, it is NaBF₄ (structure by analogy, space group P3_121).", "In PET-OMat and MACE-MPA-0, which learned PBE, the volume is at least 9% larger than in PET-MAD and PET-OMATPES, which learned r²SCAN, where about 2% is usual.", "Relaxing the crystal took 14 steps in PET-MAD, 16 steps in PET-OMATPES (from PET-MAD's result), 24 steps in PET-OMat and 18 steps in MACE-MPA-0."]}, "run_times": {"this_calculation": ["The learned potentials MACE-MPA-0, PET-MAD, PET-OMat and PET-OMATPES, relaxation in each, 11 runs: from 16 s (1 atom) to 73 s (32 atoms) on 4 vCPUs, summing to 6.1 min."]}}